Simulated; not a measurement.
{"formula": "RhPt2Ag", "space_group": "R-3m", "property": "relaxed structure and formation energy", "method": {"name": "r²SCAN", "program": "dft", "known_error": "On alloys and other crystals with few anions or none in our tests, it missed measured formation enthalpies by 0.05 eV per atom and volumes by 1.5% on average. Its competing phases and elements may have used any of our builds. Put on one zero, their energies agreed within 0.13 meV per atom in nine of ten, but about one magnetic run in fifty ended in another state."}, "notes": ["A learned potential took the relaxation's first steps, and DFT finished it. No distortion of lower symmetry was looked for, except any that an order of spins or orbitals brings, so the crystal may be unstable against one.", "The values with spin–orbit coupling rest on a further run, with no atom moved and the spins started along c. All the others leave it out.", "The hull is built from a list of measured and predicted phases of these elements, in the same method. Most of those were relaxed by a learned potential and then loosely by DFT, which in a few left the potential's cell as it was.", "In our tests the cohesive energies of 22 transition metals missed by 0.4 eV per atom on average, and a compound carries its elements' errors in proportion.", "The states at the Fermi level are averaged over about 0.1 eV.", "The formation energy is relative to fcc Rh, fcc Pt and fcc Ag.", "Our list of phases has no other structure of this formula, so none was compared.", "The magnetic orders were compared without spin–orbit coupling, which is strong on Rh, and can change which is lowest.", "r²SCAN can give a metal moments that are too large, or that the real one lacks, and can choose the wrong order."], "values": {"formation_energy_eV_per_atom": -0.006, "energy_above_hull_meV_per_atom": 50, "cohesive_energy_eV_per_atom": 4.92, "band_gap_eV": 0.0, "states_at_fermi_level_per_eV_per_atom": 1.11, "unenhanced_sommerfeld_coefficient_mJ_per_K2_per_mol_of_atoms": 2.62, "density_g_per_cm3": 16.29, "volume_Å3_per_atom": 15.31, "magnetic_order": "ferromagnetic", "kind_of_order_is_decided_in_this_method": true, "net_moment_μB_per_formula_unit": 1.0, "formation_energy_with_spin_orbit_eV_per_atom": -0.004, "band_gap_with_spin_orbit_eV": 0.0, "states_at_fermi_level_with_spin_orbit_per_eV_per_atom": 0.98, "dimensions_of_bonding": 3, "is_polar": false, "nearest_neighbours_Å": {"Rh–Pt": 2.74, "Ag–Ag": 2.76}, "neighbours": {"Rh": "6 Pt at 2.74 Å and 6 Rh at 2.76 Å [cuboctahedron]", "Pt": "3 Rh at 2.74 Å, 6 Pt at 2.76 Å and 3 Ag at 2.89 Å [cuboctahedron]", "Ag": "6 Ag at 2.76 Å and 6 Pt at 2.89 Å [cuboctahedron]"}, "lowest_mixture_of_other_formulas": [{"formula": "PtAg", "space_group": "R-3m", "share_of_atoms": 0.5, "formation_energy_eV_per_atom": -0.082, "structure_is_from": "the Materials Project"}, {"formula": "RhPt", "space_group": "I4_1/amd", "share_of_atoms": 0.5, "formation_energy_eV_per_atom": -0.029, "structure_is_from": "Alexandria"}], "energy_above_that_mixture_meV_per_atom": 50}, "structure": {"cell": {"a": 2.76, "c": 27.851}, "sites": [["Rh", "3a", 0, 0, 0], ["Pt", "6c", 0, 0, 0.2531], ["Ag", "3b", 0, 0, 0.5]], "relaxed_in": "r²SCAN", "before_relaxation": {"source": "a calculated one from the Alexandria database", "space_group": "R-3m", "cell": {"a": 2.778, "c": 28.203}, "sites": [["Rh", "3a", 0, 0, 0], ["Pt", "6c", 0, 0, 0.2529], ["Ag", "3b", 0, 0, 0.5]]}}, "notes_on_the_results": {"notes": ["Spin–orbit coupling takes its largest spin moment from 0.72 to 0.43 μB."]}, "run_times": {"relaxation_and_ground_state": ["The learned potential PET-MAD, first guess at the structure, which DFT may not use (4 atoms): 15 s on 4 vCPUs (AMD EPYC).", "r²SCAN single point, 7 runs: from 8 s (4 atoms, 784 k-points, light settings) to 22 s (8 atoms, 392 k-points, spin-polarised, light settings) on 4 vCPUs (AMD EPYC), summing to 96 s.", "r²SCAN single point, 3 runs (spin-polarised): from 20 s (8 atoms, 1,728 k-points) to 56 s (16 atoms, 400 k-points, light settings) on 16 vCPUs (AMD EPYC), summing to 99 s.", "r²SCAN relaxation, 2 runs (4 atoms, 675 k-points): 11 s (4 steps) and 18 s (spin-polarised, 5 steps) on 4 vCPUs (AMD EPYC).", "r²SCAN relaxation, 4 runs: from 13 s (8 atoms, 400 k-points, spin-polarised, 4 steps) to 44 s (4 atoms, 3,456 k-points, spin-polarised, 6 steps) on 16 vCPUs (AMD EPYC), summing to 1.7 min.", "r²SCAN single point, 4 runs (spin-polarised, light settings): from 28 s (8 atoms, 392 k-points) to 50 s (16 atoms, 196 k-points) on 16 vCPUs (AMD EPYC), summing to 2.3 min.", "r²SCAN single point with band energies (4 atoms, 3,456 k-points, bands at 338 k-points, spin-polarised): 17 s on 16 vCPUs (AMD EPYC).", "r²SCAN single point with density of states (4 atoms, 2,646 k-points, spin-polarised): 17 s on 16 vCPUs (AMD EPYC).", "r²SCAN+SOC single point with density of states (4 atoms, 2,646 k-points): 44 s on 16 vCPUs (AMD EPYC).", "Together these used 2.0 vCPU-hours."]}}